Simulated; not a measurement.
{"material": "amorphous B₄₁Si₃₂P₂₇ oxide", "family": "silicate glasses and oxynitrides", "design": {"base": "B", "second": "Si", "second_percent": 32, "third": "P", "third_percent": 27, "fourth": null, "fourth_percent": 0, "nitrogen": 0}, "nominal_atomic_percent": {"B": 13.99, "O": 65.87, "P": 9.22, "Si": 10.92}, "method": "One cell of this glass, which learned potentials quenched from the melt and DFT then relaxed. One cell's values scatter about the glass's. Springs kept the hot anions from pairing. So fast a quench leaves more disorder than a real glass has, and the composition may really crystallise or unmix. VASP then calculated the cells in r²SCAN+rVV10 at one k-point, without spin. A cell counts as relaxed if no force is over 0.15 eV/Å. A learned potential proposes how the ions follow a strain or a field, and directions in which it slides are pinned. That can leave one cell's modulus a fifth too high. The moduli are Voigt's averages, an upper bound. Neighbours are counted within 1.32 times the cation's usual distance to its three nearest anions, and their means are over the cations. The mean bond length averages each kind of bond's median. The formation energy is from the elements' crystals and molecules, whose runs had their own cutoff and k-meshes, with no correction. The electrons' responses are plain r²SCAN's. The spectrum is of independent electrons on a finer mesh, with the empty bands raised by HSE06's shift. Tauc's line is fitted where α is 30,000 to 200,000 per cm, and no gap is given where it ends well below the cells' lowest transitions. The index is at 633 nm, from ε∞ in a finite field, with that spectrum's dispersion.", "check_against_measurements": {"summary": "Against measurements on dense films and bulk glasses of oxides and oxynitrides, this method's mean error, and its root-mean-square error in a change, were: density 1% low and 5% (45 cases); Young's modulus 18% low and 21% (29 cases); index 1% high and 3% (34 cases); dielectric constant κ 3% low and 37% (76 cases); Tauc gap 13% low and 23% (31 cases, and 1 with no value). Over amorphous materials of all sorts, they were 1% high and 2% for 50 bond lengths, and 1% high and 13% for 53 coordination numbers. No formation energy or thermal conductivity was compared.", "properties": {"density": {"bar": "met", "least_change_taken_as_resolved": "12%"}, "Young's modulus": {"bar": "missed, with an error in a change of 21% (23% among films), against a bar of 11% and 64% for predicting no change", "least_change_taken_as_resolved": "26%"}, "refractive index": {"bar": "missed, with an error in a change of 4.1% among films, against a bar of 3.5% and 19% for predicting no change", "least_change_taken_as_resolved": "7%"}, "dielectric constant κ": {"bar": "missed, with an error in a change of 37% (45% among films), against a bar of 15% and 90% for predicting no change", "least_change_taken_as_resolved": "57%"}, "Tauc gap": {"bar": "missed, with an error in a change of 23%, against a bar of 9% and 39% for predicting no change", "least_change_taken_as_resolved": "26%"}, "mean bond length": {"bar": "missed, with an error in a change of 2.7% among films, against a bar of 2% and 22% for predicting no change", "least_change_taken_as_resolved": "4%"}, "mean coordination number": {"bar": "missed, with an error in a change of 13% (15% among films), against a bar of 10% and 69% for predicting no change", "least_change_taken_as_resolved": "17%"}}}, "atoms_in_the_cell": {"B": 13, "O": 64, "P": 9, "Si": 11}, "density_g_per_cm3": 2.32, "youngs_modulus_gpa": 43.083, "mean_coordination": 3.667, "mean_bond_length_angstrom": 1.514, "formation_energy_ev_per_atom": -2.596, "bulk_modulus_gpa": 29.535, "shear_modulus_gpa": 17.139, "failures": [], "structure_from_the_learned_potential": {"cubic_cell_side_angstrom": 10.801, "positions_angstrom": {"B": [[1.929, 5.123, 6.616], [3.95, 0.323, 9.462], [9.953, 3.266, 10.214], [1.047, 9.431, 4.741], [7.649, 4.596, 3.056], [8.256, 3.771, 0.794], [0.059, 4.042, 5.427], [3.445, 6.526, 7.776], [10.54, 1.315, 9.223], [5.492, 5.284, 4.398], [10.199, 4.866, 3.169], [7.384, 7.856, 5.364], [4.233, 4.725, 6.39]], "O": [[10.76, 9.073, 9.882], [5.664, 1.561, 7.151], [5.208, 7.534, 2.089], [7.175, 6.641, 5.922], [6.068, 8.317, 8.098], [9.894, 8.852, 7.57], [2.208, 4.575, 0.566], [6.323, 8.509, 4.828], [0.314, 9.884, 3.671], [0.873, 6.711, 0.024], [7.251, 8.975, 1.277], [7.754, 6.057, 8.457], [4.896, 1.957, 1.772], [5.014, 0.826, 10.326], [6.933, 0.769, 1.058], [8.107, 4.298, 6.61], [4.986, 8.614, 10.439], [4.735, 4.774, 0.711], [2.779, 10.72, 10.335], [1.045, 10.535, 1.311], [4.763, 10.608, 4.786], [2.351, 1.819, 1.154], [9.943, 2.992, 5.624], [7.616, 2.773, 4.589], [1.535, 9.589, 7.935], [8.645, 8.433, 5.282], [6.522, 5.182, 3.529], [4.476, 5.882, 7.21], [10.783, 4.332, 10.157], [4.221, 3.521, 7.429], [8.006, 4.599, 10.531], [0.28, 4.517, 4.158], [7.134, 10.586, 3.47], [10.317, 0.244, 8.446], [9.854, 2.452, 9.101], [9.153, 7.032, 10.41], [3.301, 3.78, 2.608], [2.969, 1.349, 3.644], [0.71, 1.336, 10.243], [7.322, 0.246, 8.61], [10.422, 8.365, 1.556], [9.29, 2.894, 0.566], [9.243, 10.641, 1.931], [6.651, 6.771, 0.055], [9.664, 6.474, 6.615], [7.061, 10.677, 6.067], [3.103, 6.198, 2.143], [2.135, 6.092, 7.578], [3.358, 1.476, 6.179], [3.633, 7.635, 8.603], [7.577, 3.803, 1.95], [4.832, 10.274, 1.703], [2.918, 4.684, 5.821], [10.684, 5.098, 1.903], [8.146, 1.903, 6.925], [0.699, 4.502, 6.508], [3.554, 1.479, 8.636], [0.538, 8.348, 5.433], [8.887, 5.068, 3.498], [4.558, 6.32, 4.158], [4.299, 10.048, 8.602], [3.163, 8.317, 3.443], [5.263, 4.467, 5.431], [2.111, 10.16, 5.185]], "P": [[3.48, 4.84, 1.43], [4.855, 8.605, 8.856], [5.37, 0.658, 1.005], [4.186, 2.034, 7.362], [4.012, 7.21, 3.022], [1.753, 0.662, 0.338], [7.065, 0.802, 7.301], [0.167, 9.598, 8.411], [8.393, 3.002, 5.804]], "Si": [[7.643, 10.392, 1.96], [10.616, 9.836, 2.165], [8.171, 5.881, 6.935], [3.411, 2.183, 2.37], [7.861, 6.129, 10.052], [6.005, 8.049, 0.772], [10.479, 7.786, 0.045], [0.705, 5.187, 0.516], [9.943, 8.005, 6.166], [6.283, 10.114, 4.739], [3.292, 0.408, 4.923]]}}, "structure_relaxed_by_dft": {"cubic_cell_side_angstrom": 10.784, "positions_angstrom": {"B": [[1.92, 5.103, 6.621], [3.94, 0.323, 9.448], [9.937, 3.254, 10.177], [1.059, 9.408, 4.74], [7.635, 4.602, 3.039], [8.233, 3.75, 0.793], [0.052, 4.026, 5.415], [3.435, 6.522, 7.777], [10.53, 1.303, 9.186], [5.488, 5.289, 4.39], [10.193, 4.871, 3.152], [7.376, 7.834, 5.335], [4.235, 4.717, 6.391]], "O": [[10.707, 9.074, 9.86], [5.654, 1.524, 7.163], [5.193, 7.537, 2.097], [7.161, 6.626, 5.91], [6.06, 8.303, 8.111], [9.879, 8.826, 7.543], [2.218, 4.587, 0.551], [6.315, 8.495, 4.802], [0.316, 9.863, 3.674], [0.877, 6.718, 0.002], [7.242, 8.977, 1.287], [7.739, 6.039, 8.443], [4.879, 1.962, 1.768], [5.002, 0.826, 10.318], [6.921, 0.788, 1.06], [8.09, 4.279, 6.595], [4.964, 8.625, 10.432], [4.74, 4.782, 0.737], [2.767, 10.706, 10.314], [1.064, 10.496, 1.312], [4.765, 10.603, 4.772], [2.332, 1.815, 1.148], [9.906, 2.978, 5.594], [7.571, 2.755, 4.589], [1.54, 9.518, 7.931], [8.643, 8.406, 5.251], [6.515, 5.188, 3.52], [4.469, 5.875, 7.214], [10.772, 4.319, 10.135], [4.243, 3.511, 7.42], [7.987, 4.606, 10.534], [0.277, 4.513, 4.15], [7.148, 10.589, 3.476], [10.334, 0.236, 8.391], [9.852, 2.444, 9.058], [9.132, 7.015, 10.402], [3.271, 3.786, 2.601], [2.958, 1.351, 3.637], [0.678, 1.303, 10.244], [7.341, 0.235, 8.604], [10.4, 8.351, 1.557], [9.262, 2.875, 0.538], [9.246, 10.643, 1.919], [6.623, 6.783, 0.051], [9.652, 6.441, 6.592], [7.049, 10.639, 6.075], [3.096, 6.202, 2.141], [2.122, 6.081, 7.582], [3.367, 1.479, 6.174], [3.626, 7.632, 8.604], [7.567, 3.773, 1.959], [4.836, 10.267, 1.711], [2.913, 4.658, 5.828], [10.683, 5.101, 1.888], [8.126, 1.886, 6.909], [0.69, 4.474, 6.504], [3.548, 1.484, 8.627], [0.552, 8.314, 5.419], [8.876, 5.073, 3.472], [4.546, 6.32, 4.15], [4.295, 10.038, 8.583], [3.149, 8.315, 3.443], [5.266, 4.471, 5.427], [2.115, 10.147, 5.19]], "P": [[3.473, 4.846, 1.431], [4.841, 8.599, 8.853], [5.362, 0.668, 1.009], [4.189, 2.028, 7.358], [3.997, 7.211, 3.022], [1.742, 0.652, 0.338], [7.059, 0.784, 7.301], [0.168, 9.566, 8.386], [8.362, 2.986, 5.793]], "Si": [[7.644, 10.399, 1.961], [10.608, 9.822, 2.169], [8.154, 5.86, 6.923], [3.392, 2.189, 2.364], [7.83, 6.128, 10.038], [5.988, 8.06, 0.781], [10.452, 7.781, 0.042], [0.712, 5.193, 0.495], [9.937, 7.973, 6.142], [6.281, 10.103, 4.73], [3.291, 0.411, 4.918]]}}, "run_times": ["melt and quench on the learned potential PET-MAD-S 1.6 (with VASP's single points, to correct its pressure), 6 runs (97 to 103 atoms): 6,038 to 16,814 s each on 4 vCPUs (AMD EPYC).", "r²SCAN+rVV10 relaxation in VASP, 6 runs (97 to 103 atoms): 544 to 1,540 s each on 16 vCPUs (AMD EPYC, Intel Xeon).", "r²SCAN response to a field in VASP, 4 runs (97 to 103 atoms): 920 to 2,825 s each on 16 vCPUs (AMD EPYC, Intel Xeon).", "r²SCAN+rVV10 force constants in VASP, 4 runs (97 to 103 atoms): 469 to 687 s each on 16 vCPUs (AMD EPYC, Intel Xeon).", "r²SCAN+rVV10 elastic constants in VASP, 6 runs (97 to 103 atoms): 651 to 931 s each on 16 vCPUs (AMD EPYC, Intel Xeon).", "HSE06 levels in VASP, 4 runs (97 to 103 atoms): 109 to 173 s each on 16 vCPUs (AMD EPYC, Intel Xeon).", "r²SCAN optical spectrum in VASP, 4 runs (97 to 103 atoms): 466 to 997 s each on 16 vCPUs (AMD EPYC, Intel Xeon).", "r²SCAN response to a field in VASP (again, by damped steps, as the Born charges had missed their sum rule), 2 runs (102 to 103 atoms): 1,973 to 2,291 s each on 16 vCPUs (AMD EPYC)."]}